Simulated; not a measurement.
{"formula": "LaPdCu", "space_group": "C2/m", "property": "optical response and colour of a metal", "method": {"name": "r²SCAN", "program": "dft", "known_error": "In our tests on 21 metals, its reflectance near 633 nm missed the measured one by 4 percentage points in the median, but by 19 to 28 in copper, TiN and AuAl₂, and in an earlier test by 38 in VN."}, "notes": ["The spectrum is that of independent particles, without local fields or spin–orbit coupling. The free electrons' damping isn't calculated, but taken as 0.1 eV. The transitions between bands are smeared by 0.1 eV, and their lifetimes, which would smooth peaks and dips, are left out.", "A reflectance is a flat surface's at normal incidence, and the colour is that of its mirror reflection in daylight. They and ε are means over polarisations. The film is free-standing and has that mean ε, and the sunlight is AM1.5G. The sphere is far smaller than the wavelength, and a value for a range is a mean over photon energy.", "r²SCAN puts the filled d bands of Cu too high, so any transitions from them begin too low, in a true metal by some tenths of an eV. r²SCAN misplaces the f levels of La, so the transitions from or to them are unreliable.", "The lowest plasmon is taken as the first energy at which ε₁ rises through zero with an ε₂ under 2, or under 5 if that zero is sharp. The strongest peak of energy loss can lie far higher. Over 8 eV ε₁ often grazes zero, so the plasmon can be many eV wide, and another zero could have counted. Its energy hasn't been tested against measurement."], "caution": "The crystal's structure or ground state is in some doubt; see the notes after the results.", "values": {"unscreened_plasma_energy_of_free_electrons_eV": 3.58, "least_unscreened_plasma_energy_over_polarisations_eV": 3.25, "polarisation_of_plasmon_and_onset": "in the direction in which the crystal conducts best", "lowest_plasmon_eV": 10.09, "interband_onset_eV": null, "reflectance_percent": {"450 nm": 48, "550 nm": 50, "633 nm": 47, "650 nm": 47}, "permittivity_at_633_nm": {"ε1": 2.1, "ε2": 15}, "interband_ε2": {"0.5 eV": 53, "0.75 eV": 44, "1 eV": 36, "1.25 eV": 25, "1.5 eV": 19, "2 eV": 15, "3 eV": 14, "5 eV": 6.6}, "colour_CIELAB": {"L*": 75, "a*": -1, "b*": 1, "C*": 2}, "sunlight_absorbed_by_an_opaque_piece_percent": 44, "daylight_through_a_10_nm_film_percent": 28, "width_of_hyperbolic_range_eV": 0.0, "absorption_of_a_small_sphere_in_water_um2_per_um3": {"400 to 700 nm": 17, "700 to 1350 nm": 6.4}, "mean_interband_ε2_from_800_to_2500_nm": 35}, "structure": {"cell": {"a": 10.462, "b": 4.458, "c": 7.331, "beta": 132.62}, "sites": [["La", "4i", 0.0327, 0, 0.2834], ["Pd", "4i", 0.3249, 0, 0.2835], ["Cu", "4i", 0.3443, 0, 0.8915]], "relaxed_in": "r²SCAN", "starting_structure": "a calculated one from the Alexandria database"}, "ground_state": {"method": "r²SCAN", "program": "dft", "energy_above_hull_meV_per_atom": 35, "magnetic_order": "none"}, "notes_on_the_results": {"notes": ["The free electrons' plasma energy is 3.58 eV (4.0 along b, 3.4 at 61° from a and 3.2 at 18° from c). The plasmon is given for light polarised in the direction in which the crystal conducts best. That polarisation's ε₁ first rises through zero at 1.83 eV, but with an ε₂ of 12 that is too damped to count as a plasmon. The lowest zero that is sharp, or has little loss, is the plasmon at 10.09 eV.", "For light polarised in the direction in which the crystal conducts best, the ε₂ of the transitions between bands is already over 1 at 0.3 eV, the lowest energy that is looked at, so no onset is given. A clear window, in which it stays under 1 just above the plasmon, is looked for only where the plasmon lies under 5 eV.", "At 633 nm, by axis, ε is −1.1 + 13i nearly perpendicular to the bc plane, 3.3 + 14i along b and 4.1 + 17i at 9° from c. Depending on the polarisation, the reflectance runs from 44 to 48%, a contrast of 4 points.", "The absorption of a small sphere of it in water has no strong, clear peak between 0.5 and 5 eV, but rises to 79 μm² per μm³ by 5 eV. The sphere's plasmon needs ε₁ near −3.5 and a small ε₂.", "From 0.69 eV to 2.05 eV, ε₁ is negative for one polarisation and positive for another, and that is the widest of several such stretches. But to count as hyperbolic it has to be larger in size than ε₂ in both, and no such range is 0.05 eV wide. Within that stretch it comes nearest at 1.72 eV, where ε is −6.3 + 15i nearly perpendicular to the bc plane and 4.4 + 18i at 5° from c.", "The remaining notes are on the crystal's structure and ground state.", "Another structure of this formula, one from Alexandria in space group P-6m2, lies 12 meV per atom below the crystal."]}, "run_times": {"this_property": ["r²SCAN single point with independent-particle optics (6 atoms, 500 k-points, 250-point k-mesh for the optics, 120 bands, k·p interpolation between the k-points): 1.9 min on 4 vCPUs (Intel Xeon)."]}}